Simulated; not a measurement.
{"formula": "Ag2Au9In", "space_group": "P4/mmm", "property": "orbital make-up of the electronic states", "method": {"name": "r²SCAN, with Löwdin's projections of the states", "program": "our DFT code", "known_error": "In our tests on 61 crystals, our DFT code and VASP agreed within 0.05 eV on a centre and 1 point on a share nine times in ten, but another choice of orbitals often changes a share by 10 to 60% of itself, and typically moves a centre by 0.1 eV, or by 0.3 for an early metal's d and 0.7 for a metal's p."}, "notes": ["Our DFT code projects the states on free atoms' orbitals, made orthogonal by Löwdin's method, and our own script averages over energy, so counts and shares are approximate.", "A shell's centre is the mean energy of the middle 80% of its filled states, over all its element's atoms, and its marks are the means around their 10% and 90% points. Its count includes its share of the bonds, so a formally empty shell has one too.", "Energies are from the Fermi level, and states are counted down to −12 eV, or −17 for In 5s and In 5p. A shell may have gaps between its marks, so its centre is a mean and needn't be a level. Weight in a distant band can pull a mark far out, and the centre too.", "Densities of states are of both spins, and are converged to about 5%, except beside narrow peaks and in dips. Those at the Fermi level are averaged over about 0.1 eV, so beside a steep edge they take in its tail.", "These states are calculated without spin–orbit coupling, which would split Au 5d and In 5p."], "caution": "Some of these results are doubtful; see the notes after them.", "structure": {"cell": {"a": 4.154, "c": 12.345}, "sites": [["Ag", "2g", 0, 0, 0.3363], ["Au", "1c", 0.5, 0.5, 0], ["Au", "2e", 0, 0.5, 0.5], ["Au", "2h", 0.5, 0.5, 0.3362], ["Au", "4i", 0, 0.5, 0.1706], ["In", "1a", 0, 0, 0]], "relaxed_in": "r²SCAN", "starting_structure": "a calculated one from the Alexandria database"}, "values": {"filled_shells": {"Ag 4d": {"electrons_per_atom": 9.9, "centre_eV": -4.57, "lower_mark_eV": -6.3, "upper_mark_eV": -2.9}, "Au 5d": {"electrons_per_atom": 9.7, "centre_eV": -4.49, "lower_mark_eV": -6.4, "upper_mark_eV": -2.6}, "In 5s": {"electrons_per_atom": 1.4, "centre_eV": -6.23, "lower_mark_eV": -9.4, "upper_mark_eV": -1.1}, "In 5p": {"electrons_per_atom": 2.4, "centre_eV": -4.43, "lower_mark_eV": -7.8, "upper_mark_eV": -0.6}}, "states_at_the_fermi_level_per_eV_per_atom": 0.28, "mean_states_per_eV_per_atom_in_ranges_from_the_fermi_level": {"−1.5 to 0 eV": 0.27, "−0.3 to 0 eV": 0.29, "0 to 0.3 eV": 0.31, "0 to 1.5 eV": 0.28}, "shares_at_the_fermi_level_percent": {"Au 5d": 25, "In 5p": 13, "In 5s": 4, "Ag 4d": 2, "the rest": 56}, "states_at_the_fermi_level_per_eV_per_atom_of_its_element": {"Ag 4d": 0.038, "Au 5d": 0.092, "In 5s": 0.15, "In 5p": 0.42}}, "ground_state": {"method": "r²SCAN", "program": "our DFT code", "energy_above_hull_meV_per_atom": 7, "magnetic_order": "none"}, "notes_on_the_results": {"notes": ["Within 1.5 eV of the Fermi level the density of states, per eV and atom and averaged over about 0.1 eV, is highest (0.32) at −1.35 eV. Within 1.5 eV of the Fermi level it is lowest (0.19) at −0.80 eV.", "The rest of the states lies in shells that aren't named, such as most elements' outer s, or in no orbital, as between the atoms. At the Fermi level it is so large that the named shells are a poor description. Most metals' empty p shells aren't projected on, so their neighbours' counts and shares take in part of that weight."]}, "run_times": {"this_property": ["Our DFT code, r²SCAN single point with density of states (12 atoms, 243 k-points, 1,536-point k-mesh for the density of states): 26 s on 16 vCPUs (AMD EPYC)."]}}